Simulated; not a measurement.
{"formula": "Y3Mg3RhPd2", "space_group": "P-62m", "property": "plasma frequency and Fermi velocity", "method": {"name": "r²SCAN", "program": "The DFT code and BoltzTraP2 26.3.1", "known_error": "In our tests on 28 metals, its plasma frequencies missed the measured ones by 13% in the median and were mostly too high, most of all in the magnets Fe and FeSn, at 1.7 and 2.6 times the measured."}, "notes": ["BoltzTraP2 interpolated the bands from 252 irreducible k-points. The sums over the Fermi surface are at 300 K, without spin–orbit coupling. The plasma frequency is Drude's, unscreened. All electrons are taken to have one mean free path λ, which isn't calculated. Correlations that make electrons heavier are left out."], "structure": {"cell": {"a": 7.381, "c": 4.074}, "sites": [["Y", "3f", 0.4062, 0, 0], ["Mg", "3g", 0.7591, 0, 0.5], ["Rh", "1a", 0, 0, 0], ["Pd", "2d", "1/3", "2/3", 0.5]], "relaxed_in": "r²SCAN", "starting_structure": "a calculated one from the Open Quantum Materials Database"}, "values": {"plasma_frequency_eV": 3.13, "rms_fermi_velocity_1e5_m_per_s": 3.66, "resistivity_times_mean_free_path_1e-16_ohm_m2": 19.9, "lowest_plasma_frequency_eV": 2.7, "highest_plasma_frequency_eV": 3.85, "resistivity_times_mean_free_path_along_best_axis_1e-16_ohm_m2": 11.9, "resistivity_times_mean_free_path_along_worst_axis_1e-16_ohm_m2": 29.9}, "ground_state": {"method": "r²SCAN", "program": "dft", "energy_above_hull_meV_per_atom": 9, "magnetic_order": "none"}, "notes_on_the_results": {"notes": ["The plasma frequency is 2.70 eV in the ab plane and 3.85 along c, with a root mean square of 3.13. On their own k-mesh, these sums have 0.60 states per eV and atom at the Fermi level.", "The resistivity times λ is 29.9 × 10⁻¹⁶ Ω m² in the ab plane and 11.9 along c, with a harmonic mean of 19.9."]}, "run_times": {"this_property": ["r²SCAN single point with band energies, 2 runs (9 atoms, 270 k-points): 23 s (bands at 56 k-points) and 33 s (bands at 108 k-points) on 4 vCPUs (AMD EPYC).", "r²SCAN single point with band energies, 3 runs (9 atoms, 270 k-points): from 14 s (bands at 252 k-points) to 23 s (bands at 320 k-points) on 16 vCPUs (AMD EPYC), summing to 60 s.", "BoltzTraP2, band interpolation and Boltzmann transport, 3 runs (9 atoms, 6 bands): from 4 s (108 irreducible k-points) to 7 s (56 irreducible k-points) on 4 vCPUs (Intel Xeon), summing to 17 s.", "Together these used 21 vCPU-minutes."]}}